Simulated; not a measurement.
{"formula": "V2MoPt", "space_group": "P4/mmm", "property": "plasma frequency and Fermi velocity", "method": {"name": "r²SCAN", "program": "The DFT code and BoltzTraP2 26.3.1", "known_error": "In our tests on 28 metals, its plasma frequencies missed the measured ones by 13% in the median and were mostly too high, most of all in the magnets Fe and FeSn, at 1.7 and 2.6 times the measured."}, "notes": ["BoltzTraP2 interpolated the bands from 2904 irreducible k-points. The sums over the Fermi surface are at 300 K, without spin–orbit coupling. The plasma frequency is Drude's, unscreened. All electrons are taken to have one mean free path λ, which isn't calculated. Correlations that make electrons heavier are left out.", "These are the figures of the magnetic order that is given, and can change much with that order.", "The remaining notes are on the crystal's structure and ground state.", "r²SCAN can give a metal moments that are too large, or that the real one lacks, and can choose the wrong order."], "caution": "The crystal's structure or ground state is in some doubt; see the notes after the results.", "values": {"plasma_frequency_eV": 3.54, "rms_fermi_velocity_1e5_m_per_s": 2.85, "resistivity_times_mean_free_path_1e-16_ohm_m2": 12.6, "lowest_plasma_frequency_eV": 2.95, "highest_plasma_frequency_eV": 3.79, "resistivity_times_mean_free_path_along_best_axis_1e-16_ohm_m2": 10.8, "resistivity_times_mean_free_path_along_worst_axis_1e-16_ohm_m2": 18.7}, "structure": {"cell": {"a": 3.097, "c": 6.006}, "sites": [["V", "2g", 0, 0, 0.2378], ["Mo", "1c", 0.5, 0.5, 0], ["Pt", "1d", 0.5, 0.5, 0.5]], "relaxed_in": "r²SCAN", "starting_structure": "a calculated one from the Alexandria database"}, "ground_state": {"method": "r²SCAN", "program": "dft", "energy_above_hull_meV_per_atom": 116, "magnetic_order": "antiferromagnetic", "kind_of_order_is_decided_in_this_method": false}, "notes_on_the_results": {"notes": ["The plasma frequency is 3.79 eV in the ab plane and 2.95 along c, with a root mean square of 3.54. On their own k-mesh, these sums have 0.85 states per eV and atom at the Fermi level.", "The resistivity times λ is 10.8 × 10⁻¹⁶ Ω m² in the ab plane and 18.7 along c, with a harmonic mean of 12.6.", "The remaining notes are on the crystal's structure and ground state.", "The magnetic order is undecided, since the lowest states are too close to rank with confidence."]}, "run_times": {"this_property": ["r²SCAN single point with band energies, 14 runs (8 atoms, 1,800 k-points, spin-polarised): from 20 s (bands at 180 k-points) to 90 s (bands at 581 k-points) on 16 vCPUs, summing to 9.9 min.", "BoltzTraP2, band interpolation and Boltzmann transport, 5 runs (8 atoms, 16 bands): from 5 s (84 irreducible k-points) to 88 s (2,904 irreducible k-points) on 4 vCPUs (AMD EPYC), summing to 1.9 min.", "Together these used 2.8 vCPU-hours."]}}